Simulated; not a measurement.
{"material": "amorphous SiO₂/largely crystalline HfO₂ with an oxide layer of 75% Yb and 25% Ta", "family": "dipole layers between amorphous silica and largely crystalline hafnia", "design": {"dopant": "Yb", "codopant": "Ta", "share": 25}, "added_cations_1e14_per_cm2": {"Ta": 1.81, "Yb": 5.44}, "method": "Learned potentials made this structure. NEP89 quenched the two films, and PET-MAD relaxed them, and then, with every mass set to 25 u, melted the middle of the stack at 5000 K, held it at 3200 K for 4.5 ps, cooled it to 1400 K in 9 ps and then to 100 K, and relaxed it. r²SCAN in VASP at 420 eV (PAW, Γ point, dipole correction) then relaxed it for up to 12 steps, towards 0.12 eV/Å. Atoms tagged 0 stayed where the potentials put them, and those tagged 2 moved as one body. A threshold shift is the vacuum step of a blank, which is the same stack with a layer of HfO₂, less this stack's. The learned potential is poor for open 4f shells, so it melted Lu in place of Yb, and only the DFT relaxation tells the two apart. There Yb is trivalent, with its 4f electrons held in the core, so their levels are left out of the gap. Our DFT code has no PAW file of Eu, Gd or Yb with 4f in the core, so VASP calculated these cells. The undoped ones are our DFT code's.", "check_against_measurements": "This method missed its check: for six elements, differences between mean shifts were 0.32 V off, where 0.25 was allowed and predicting no change gives 0.44. That supports a large change's direction, and not its size. The other quantities are unchecked. No measured shift was compared for Yb.", "limits": "There is no silicon channel, gate metal or fixed charge, and the layer was put at the interface by hand. The potentials have no explicit long-range electrostatics. PET-MAD's energies favour large dipoles more than r²SCAN's do, so it probably exaggerates differences between layers. The slab's free faces can set its gap. The melt's height is fixed by an assumed volume for each oxide, which the added thickness mostly repeats.", "note": "This is one small glass. Its step scatters from glass to glass by 0.6 to 1.2 V, depending on the layer, so only the mean of many is a prediction. A state's shares are of its weight inside VASP's PAW spheres, and another division would give other shares.", "zero_of_the_shifts": "The blank only adds HfO₂ to HfO₂, which should shift nothing, yet its vacuum step lies 0.26 ± 0.05 V from that of the stack with no layer, for an unknown cause. So the zero of these shifts is unsure by about that much, and those from the blank were mostly more negative than the measured ones.", "threshold_shift_of_all_cells_V": {"mean": 0.003, "standard_error": 0.075, "cells": 128, "mean_from_the_stack_with_no_layer": 0.268}, "r2SCAN": {"vacuum_step_hafnia_less_silica_eV": -1.33, "slab_gap_eV": 4.342, "highest_filled_state_shares": {"Si": 0.0, "O": 0.9, "Hf": 0.05, "Ta": 0.0, "Yb": 0.05}, "lowest_empty_state_shares": {"Si": 0.0, "O": 0.14, "Hf": 0.85, "Ta": 0.0, "Yb": 0.0}, "threshold_shift_V": -0.364, "largest_force_left_eV_per_angstrom": 0.108, "dopants": {"Ta": {"effective_coordination_number": 4.51, "oxygen_bond_angstrom": 1.901, "share_of_its_oxygens_on_Si": 0.5, "share_of_its_oxygens_on_Hf": 0.25}, "Yb": {"effective_coordination_number": 5.55, "oxygen_bond_angstrom": 2.198, "share_of_its_oxygens_on_Si": 0.77, "share_of_its_oxygens_on_Hf": 0.27}}, "Si_O_Si_bridges": 38, "oxygens_on_one_Si": 20, "O_O_bonds": 0}, "structure_from_the_learned_potentials": {"cell_angstrom": [10.5, 10.5, 29.0], "elements": "Si O O O O O Si O O O O O Si Si O Si O O O Si O O O Si O Si Si Si O O Si Si O Si Si Si O O O Si Si O Si O O Si O O O O O Si O Si O O O O Si O Si O Si O O O O O O O O O O O O O O O Hf Hf O O O O O Hf Hf Hf Hf O O O O O O O Hf O Hf Hf O Hf O Hf Hf O O O O O Hf O O O O O O Hf O O O Hf O O Hf Hf O Hf O O Hf O Hf Hf O Hf O O O O O O Hf Hf Ta Yb O O O O Yb Yb O O O O O O Yb O Ta O Yb O O Yb", "tags": "1101111100111111100001001000011101100010000010000010101010100010111001111112221212212121112122112122222122211121121221121211111222122122111222111111111111111111111111", "positions_angstrom": [[0.966, 0.943, 10.97], [4.057, 7.146, 14.0], [5.498, 1.942, 7.669], [10.371, 7.879, 12.184], [7.249, 2.908, 13.733], [3.149, 6.908, 10.392], [2.194, 6.274, 9.29], [5.08, 9.687, 14.052], [8.62, 5.064, 6.569], [3.021, 6.167, 7.875], [3.263, 3.962, 11.363], [6.974, 4.071, 11.23], [6.152, 8.272, 10.941], [6.227, 3.474, 12.568], [4.687, 8.322, 11.783], [1.156, 9.875, 16.07], [6.351, 6.586, 11.066], [2.45, 4.68, 5.666], [6.457, 4.384, 7.898], [3.416, 8.642, 6.13], [3.221, 0.674, 7.309], [8.088, 5.723, 9.253], [1.993, 8.897, 6.926], [6.089, 3.212, 6.847], [3.543, 0.257, 18.375], [8.752, 9.887, 7.191], [2.376, 6.126, 6.361], [6.188, 8.374, 7.681], [5.011, 3.895, 5.843], [3.933, 1.758, 9.796], [4.114, 8.67, 13.359], [3.713, 2.382, 11.279], [9.232, 0.253, 5.892], [7.626, 5.534, 10.818], [8.262, 1.946, 14.669], [0.744, 7.982, 7.453], [3.233, 3.182, 7.662], [9.786, 8.64, 7.364], [1.045, 7.456, 8.989], [7.53, 5.58, 7.685], [8.826, 3.444, 6.47], [0.48, 1.343, 7.509], [0.002, 1.269, 5.95], [3.533, 9.895, 5.1], [2.498, 8.884, 13.166], [3.462, 3.5, 6.062], [7.404, 2.807, 5.999], [4.726, 8.61, 7.064], [8.807, 0.345, 8.511], [3.287, 2.171, 5.156], [10.348, 6.268, 14.256], [3.953, 1.818, 8.211], [1.372, 10.1, 10.264], [2.821, 0.724, 5.703], [2.089, 5.85, 12.593], [9.991, 2.781, 5.543], [5.128, 2.342, 12.075], [9.069, 2.975, 8.012], [9.452, 6.851, 12.987], [6.768, 6.92, 7.263], [9.789, 1.638, 8.57], [0.836, 6.633, 6.523], [1.69, 4.597, 11.624], [7.237, 9.408, 7.017], [7.162, 9.111, 11.785], [0.047, 1.872, 9.983], [9.748, 2.645, 14.532], [3.229, 7.18, 5.449], [1.272, 0.677, 5.189], [8.823, 5.806, 11.862], [5.52, 4.67, 13.387], [6.078, 8.535, 9.315], [9.165, 5.524, 20.156], [0.178, 8.669, 15.567], [1.773, 2.533, 16.797], [10.08, 5.462, 23.851], [2.023, 5.468, 23.89], [7.591, 3.72, 22.082], [7.599, 1.949, 18.316], [0.875, 0.213, 23.471], [8.306, 0.48, 14.176], [10.117, 3.712, 21.894], [2.024, 8.962, 23.89], [6.542, 7.2, 18.27], [4.824, 5.474, 23.832], [2.472, 1.94, 18.574], [3.455, 8.967, 22.356], [2.64, 5.609, 18.383], [2.495, 8.9, 18.462], [3.712, 8.954, 20.206], [4.826, 1.973, 23.834], [1.28, 7.102, 18.48], [10.117, 7.214, 21.894], [4.866, 7.219, 21.874], [4.632, 3.16, 15.744], [0.974, 9.102, 19.894], [8.708, 5.47, 22.378], [8.194, 7.458, 13.832], [8.707, 1.97, 22.378], [0.875, 7.215, 23.473], [7.593, 7.222, 22.083], [6.116, 0.222, 23.466], [4.825, 8.971, 23.83], [7.697, 5.491, 18.433], [0.876, 3.714, 23.473], [2.337, 0.214, 22.072], [4.865, 3.717, 21.877], [0.874, 1.837, 19.719], [6.281, 5.41, 20.0], [3.712, 5.487, 20.164], [6.117, 3.721, 23.465], [9.057, 7.291, 18.118], [8.85, 0.262, 18.178], [7.265, 5.472, 23.895], [3.708, 2.066, 20.229], [2.339, 3.717, 22.075], [10.08, 8.97, 23.85], [7.515, 9.064, 18.175], [7.78, 5.543, 16.399], [2.026, 1.963, 23.89], [6.219, 9.049, 19.908], [6.117, 7.222, 23.462], [6.217, 2.035, 19.853], [1.212, 4.447, 19.106], [5.184, 7.263, 19.769], [10.132, 3.597, 19.816], [7.661, 2.281, 16.149], [3.456, 1.966, 22.358], [7.267, 1.973, 23.9], [7.589, 0.223, 22.084], [5.1, 3.759, 19.699], [7.264, 8.973, 23.896], [3.455, 5.469, 22.358], [5.095, 0.234, 19.733], [2.336, 7.217, 22.071], [8.707, 8.972, 22.376], [8.923, 8.966, 20.158], [8.882, 1.875, 20.214], [8.876, 3.655, 18.306], [4.864, 0.22, 21.877], [10.084, 1.964, 23.846], [10.115, 0.21, 21.891], [10.22, 7.394, 19.748], [10.177, 0.166, 19.668], [0.775, 2.02, 13.678], [9.003, 7.259, 15.848], [1.171, 0.604, 14.965], [1.373, 5.067, 10.052], [2.492, 5.486, 16.224], [6.357, 3.83, 17.967], [1.81, 7.236, 14.658], [7.156, 9.325, 13.975], [3.835, 7.3, 18.237], [0.126, 0.827, 12.364], [6.326, 0.275, 18.057], [2.378, 1.554, 11.747], [3.625, 3.71, 18.164], [1.015, 10.407, 17.659], [1.617, 8.332, 11.273], [2.498, 8.921, 16.296], [2.899, 3.643, 15.847], [2.316, 3.107, 14.167], [4.281, 6.019, 12.197], [0.692, 3.523, 12.254], [7.6, 8.822, 16.209], [6.5, 4.065, 15.662]]}, "structure_after_r2SCAN": {"cell_angstrom": [10.5, 10.5, 29.0], "elements": "Si O O O O O Si O O O O O Si Si O Si O O O Si O O O Si O Si Si Si O O Si Si O Si Si Si O O O Si Si O Si O O Si O O O O O Si O Si O O O O Si O Si O Si O O O O O O O O O O O O O O O Hf Hf O O O O O Hf Hf Hf Hf O O O O O O O Hf O Hf Hf O Hf O Hf Hf O O O O O Hf O O O O O O Hf O O O Hf O O Hf Hf O Hf O O Hf O Hf Hf O Hf O O O O O O Hf Hf Ta Yb O O O O Yb Yb O O O O O O Yb O Ta O Yb O O Yb", "tags": "1101111100111111100001001000011101100010000010000010101010100010111001111112221212212121112122112122222122211121121221121211111222122122111222111111111111111111111111", "positions_angstrom": [[0.981, 1.024, 10.922], [4.088, 7.269, 13.895], [5.498, 1.942, 7.669], [10.45, 7.891, 12.04], [7.336, 3.061, 13.54], [3.19, 6.963, 10.339], [2.211, 6.309, 9.272], [5.098, 9.841, 13.924], [8.62, 5.064, 6.569], [3.021, 6.167, 7.875], [3.288, 4.04, 11.288], [6.947, 4.144, 11.064], [6.183, 8.368, 10.882], [6.254, 3.561, 12.425], [4.725, 8.413, 11.703], [1.106, 9.979, 15.82], [6.401, 6.687, 11.02], [2.45, 4.68, 5.666], [6.457, 4.384, 7.898], [3.416, 8.642, 6.13], [3.221, 0.674, 7.309], [8.133, 5.778, 9.206], [1.993, 8.897, 6.926], [6.089, 3.212, 6.847], [3.338, 0.608, 18.162], [8.752, 9.887, 7.191], [2.376, 6.126, 6.361], [6.188, 8.374, 7.681], [5.011, 3.895, 5.843], [3.94, 1.771, 9.793], [4.138, 8.794, 13.266], [3.72, 2.455, 11.245], [9.232, 0.253, 5.892], [7.642, 5.603, 10.749], [8.325, 2.144, 14.529], [0.744, 7.982, 7.453], [3.233, 3.182, 7.662], [9.786, 8.64, 7.364], [1.064, 7.496, 8.99], [7.53, 5.58, 7.685], [8.826, 3.444, 6.47], [0.48, 1.343, 7.509], [0.002, 1.269, 5.95], [3.533, 9.895, 5.1], [2.53, 8.994, 13.031], [3.462, 3.5, 6.062], [7.404, 2.807, 5.999], [4.726, 8.61, 7.064], [8.807, 0.345, 8.511], [3.287, 2.171, 5.156], [10.315, 6.348, 14.14], [3.953, 1.818, 8.211], [1.432, 10.22, 10.168], [2.821, 0.724, 5.703], [2.136, 5.929, 12.538], [9.991, 2.781, 5.543], [5.146, 2.414, 12.023], [9.069, 2.975, 8.012], [9.466, 6.929, 12.852], [6.768, 6.92, 7.263], [9.789, 1.638, 8.57], [0.836, 6.633, 6.523], [1.717, 4.68, 11.573], [7.237, 9.408, 7.017], [7.189, 9.287, 11.637], [0.045, 1.944, 9.956], [9.807, 2.837, 14.446], [3.229, 7.18, 5.449], [1.272, 0.677, 5.189], [8.834, 5.832, 11.795], [5.579, 4.789, 13.235], [6.052, 8.583, 9.278], [9.16, 5.814, 19.837], [0.191, 8.779, 15.223], [1.842, 2.665, 16.498], [10.032, 5.784, 23.516], [1.975, 5.789, 23.555], [7.543, 4.041, 21.747], [7.548, 2.251, 18.066], [0.827, 0.534, 23.136], [8.371, 0.662, 14.078], [10.069, 4.033, 21.558], [1.976, 9.283, 23.555], [6.506, 7.502, 17.996], [4.776, 5.795, 23.497], [2.395, 2.407, 18.378], [3.407, 9.288, 22.02], [2.606, 5.892, 18.072], [2.412, 9.186, 18.216], [3.656, 9.252, 19.9], [4.778, 2.295, 23.498], [1.227, 7.306, 18.293], [10.069, 7.535, 21.559], [4.818, 7.54, 21.538], [4.707, 3.307, 15.486], [0.902, 9.375, 19.655], [8.66, 5.791, 22.043], [8.206, 7.631, 13.617], [8.659, 2.291, 22.042], [0.827, 7.536, 23.137], [7.545, 7.543, 21.747], [6.068, 0.543, 23.13], [4.776, 9.293, 23.494], [7.654, 5.796, 18.168], [0.828, 4.035, 23.137], [2.289, 0.535, 21.737], [4.817, 4.038, 21.542], [0.773, 2.083, 19.416], [6.24, 5.731, 19.719], [3.656, 5.772, 19.849], [6.069, 4.042, 23.13], [9.011, 7.574, 17.844], [8.75, 0.567, 17.892], [7.216, 5.793, 23.56], [3.679, 2.433, 19.938], [2.291, 4.038, 21.74], [10.032, 9.292, 23.514], [7.434, 9.385, 17.885], [7.745, 5.813, 16.157], [1.978, 2.285, 23.555], [6.12, 9.376, 19.574], [6.069, 7.543, 23.127], [6.145, 2.339, 19.558], [1.283, 4.494, 18.719], [5.128, 7.575, 19.455], [10.098, 3.872, 19.494], [7.664, 2.541, 15.958], [3.408, 2.288, 22.023], [7.219, 2.294, 23.565], [7.541, 0.545, 21.748], [5.084, 4.082, 19.397], [7.216, 9.294, 23.561], [3.407, 5.79, 22.022], [4.993, 0.556, 19.393], [2.288, 7.538, 21.735], [8.659, 9.294, 22.041], [8.841, 9.278, 19.841], [8.824, 2.201, 19.893], [8.843, 3.963, 18.015], [4.816, 0.541, 21.541], [10.036, 2.285, 23.511], [10.067, 0.532, 21.556], [10.15, 7.709, 19.465], [10.117, 0.426, 19.334], [0.81, 2.162, 13.561], [8.995, 7.471, 15.636], [1.209, 0.739, 14.791], [1.381, 5.123, 10.01], [2.482, 5.688, 15.954], [6.34, 4.142, 17.705], [1.791, 7.317, 14.439], [7.187, 9.529, 13.804], [3.769, 7.578, 17.956], [0.125, 0.914, 12.296], [6.236, 0.594, 17.756], [2.371, 1.652, 11.719], [3.657, 4.043, 17.821], [0.793, 10.432, 17.388], [1.667, 8.444, 11.148], [2.47, 9.092, 16.1], [2.984, 3.83, 15.621], [2.394, 3.251, 13.949], [4.319, 6.143, 12.111], [0.669, 3.634, 12.143], [7.589, 9.054, 15.952], [6.524, 4.307, 15.4]]}, "run_times": ["melt and quench of 2 cells with the learned potential PET-MAD, 64 runs (166 atoms): 2,061 to 5,567 s each on 4 vCPUs (AMD EPYC, Intel Xeon).", "r²SCAN relaxation in VASP, 128 runs (166 atoms): 935 to 7,889 s each on 16 vCPUs (AMD EPYC, Intel Xeon).", "HSE06 single point in VASP, 4 runs (166 atoms): 1,552 to 1,945 s each on 16 vCPUs (AMD EPYC)."]}